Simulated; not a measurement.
{"fragment": "Co(CH3CH(CH2)NC(CH3)NCH(CH3)CH3)(iPr-amd)", "formula": "CoC16H33N4", "abbreviations": {"iPr-amd": "N,N'-diisopropylacetamidinate, C8H17N2"}, "face": "CoSi(100)", "about": "Part of a network of reactions for the thermal atomic layer deposition of CoSi on itself. The slab was cut from the crystal at rev-vdW-DF2's lattice (a = 4.419 Å), and is 7.5 Å thick, with its lowest 50% of atoms held and Co and Si outermost. In rev-vdW-DF2 it had the lowest surface energy, by only 1 to 3%, of 29 endings of 6 low-index faces that aren't polar, each in its smallest cell, at chemical potentials midway between those of the film's equilibria with its two neighbouring solids. In rev-vdW-DF2's tests of this slab with Cl, CO and an adatom, a finer k-mesh than the energies' moved an energy of adsorption by up to 0.008 eV (0.5%), a wider cell (where the site was the same) by 0.005 eV (0.3%), and more held layers by 0.01 eV (0.7%), where the percentages are of those energies' mean size. The clean slab has no moment in rev-vdW-DF2, but r²SCAN+rVV10 has a magnetic state that is 20 meV an atom lower, which isn't used.", "method": "Plane-wave PAW DFT. rev-vdW-DF2 made the structures and vibrations, from starts that learned potentials proposed, and r²SCAN+rVV10, optB88-vdW and RPBE are single points on those structures. optB88-vdW is close kin to rev-vdW-DF2, so their agreement shows little, and RPBE has no dispersion, so it binds large fragments too weakly. A star marks what is adsorbed. Each fragment is alone in its cell on a clean face, where a film that grows is crowded and rough. Energies are electronic, with no zero-point energy unless they say so. The slab is Co64Si64, with its lowest 64 atoms held, in a cell of 1.56 nm² by 25 Å, with a dipole correction. Its k-mesh is 2×2 shifted for structures and 2×2 shifted for energies, which are extrapolated from a Gaussian smearing of 0.2 eV. Each energy had a search for lower electronic states. rev-vdW-DF2's also tested for a magnet, and the other methods have spin only where it found one. Free molecules and solids were relaxed in rev-vdW-DF2 too, in cells and meshes of their own, and each method has one cutoff for them and the slab. Atoms count as bonded within 1.22 times the sum of their covalent radii plus 0.1 Å, and hollows of different stacking aren't told apart. Wavenumbers are with the slab held still, so by the reduced mass the stretch of a bond to one of its atoms is too low, by up to about half where that atom is much the lighter.", "search": "The learned potential PET-MAD relaxed 112 starts, which were made by docking it at random sites. It then tried 96 changes to the lowest. Another learned potential relaxed 144 more starts. DFT relaxed 4 of the proposed structures.", "known_errors": ["Against 9 binding energies of H, O and small molecules on Ru, Rh and Ir, derived from measurements, the mean absolute error was 0.33 eV (29% of the mean size) in rev-vdW-DF2, 0.49 (43%) in r²SCAN+rVV10, 0.33 (29%) in optB88-vdW and 0.29 (25%) in RPBE. In rev-vdW-DF2, all of them were too strong. RPBE's error is mostly that of NH₃ and two alkanes, which it binds too weakly or not at all. In rev-vdW-DF2, 7 differences between them of over 0.2 eV (0.61 on average) were 25% off, and 100% had the right sign. So rev-vdW-DF2 missed our pass mark (0.2 eV and 25%, with differences under 50% off and 85% right in sign). Trends between faces are barely tested. No measured case had a halogen, a precursor or a large ligand, or was on Mo or a compound.", "In all 26 whole reactions that were checked against tabulated enthalpies (of metal halides, carbonyls and RuO₄), all four methods put the way from the gaseous precursor to the film too far uphill, by a mean 1.6 to 1.9 eV a molecule (47% to 57% of the mean size). Their spread doesn't show this error, and how it's shared among the steps is unknown.", "A random 75 early fragments were searched again, about three times as hard and from another seed. In rev-vdW-DF2 that found a state over 0.1 eV lower (3% of a mean formation energy) in 6 of them, by at most 0.8 eV. The larger ones among them had had about 50 to 65 starts on PET-MAD, where later ones have 112."], "first_starts_that_became_something_else_on_PET-MAD": {"Co(iPr-amd)* + CH3CH(CH2)NC(CH3)NCH(CH3)CH3*": 2, "Co(CH3CH(CH2)NC(CH3)NCH(CH3)CH3)* + iPr-amd*": 2, "Co(CH3CH(CH3)NC(CH3)NC(CH2)CH3)(iPr-amd)* + H*": 1, "Co(cyclo[C(CH3)N(CH(CH3)2)CH2CH(CH3)N])(iPr-amd)*": 1, "others": 1}, "formation_energy_eV": {"reaction": "Co(solid) + 16 CH4(g) + 4 NH3(g) → Co(CH3CH(CH2)NC(CH3)NCH(CH3)CH3)(iPr-amd)* + 21.5 H2(g)", "rev-vdW-DF2": 10.97, "r²SCAN+rVV10": 12.58, "optB88-vdW": 10.55, "RPBE": 18.35, "range": "7.80 eV, 59% of their mean size (2.03 eV without RPBE)", "signs": "agree"}, "in_rev-vdW-DF2": {"bonded": "Co to 2 Co and 2 Si; C to 1 Si; N to 1 Co (×2); H to 1 Co (×2); N to 1 Si", "bonds_to_the_slab_Å": {"Co1–Si(s)": [2.18, 2.25], "Co1–Co(s)": [2.48, 2.7], "C2–Si(s)": [1.92], "N11–Co(s)": [1.99], "H21–Co(s)": [1.84], "N33–Si(s)": [1.9], "H43–Co(s)": [1.78], "N44–Co(s)": [1.95]}, "own_bonds_Å": {"C2–C5": 1.53, "C5–C7": 1.54, "C5–N11": 1.48, "N11–C12": 1.36, "C12–C13": 1.52, "Co1–N17": 1.95, "C12–N17": 1.33, "N17–C18": 1.49, "C18–C20": 1.55, "C18–C24": 1.54, "C28–C32": 1.51, "C32–N33": 1.34, "N33–C34": 1.49, "C34–C36": 1.52, "C34–C40": 1.53, "Co1–N44": 1.97, "C32–N44": 1.38, "N44–C45": 1.52, "C45–C47": 1.53, "C45–C51": 1.52}, "bader_charge_e": -1.64, "bader_charges_e": {"Co1": 0.14, "C2": -0.6, "C5": 0.34, "C7": 0.02, "N11": -1.04, "C12": 0.96, "C13": 0.01, "N17": -1.1, "C18": 0.34, "C20": -0.02, "C24": 0.03, "C28": 0.02, "C32": 0.91, "N33": -1.33, "C34": 0.34, "C36": 0.01, "C40": -0.02, "N44": -1.03, "C45": 0.29, "C47": 0.01, "C51": 0.02}, "work_function_eV": {"clean": 4.79, "with_it": 3.32}, "d_band_centre_of_the_bonded_atoms_when_clean_eV": -1.11, "moment_of_the_cell_μB": 0.01, "largest_move_of_a_slab_atom_Å": 0.24, "poses_and_their_eV_above_it_on_the_structures_mesh": [["Co to 2 Co and 2 Si; C to 1 Si; N to 1 Co (×2); H to 1 Co (×2); N to 1 Si", 0.0], ["Co to 3 Co and 2 Si; C to 1 Si; N to 1 Co (×2); N to 1 Si (×2); C to 1 Co", 0.44], ["Co to 3 Co and 2 Si; C to 1 Co; N to 1 Si (×2); N to 1 Co (×2)", 0.47], ["Co to 3 Co and 2 Si; C to 1 Si; N to 1 Co (×2); C to 1 Co; N to 1 Si", 0.51]], "structure_Å": "Co1 0.00 0.00 1.25; C2 -0.32 -4.84 2.04; H3 0.67 -4.69 2.50; H4 -0.60 -5.90 2.21; C5 -1.33 -3.91 2.71; H6 -2.35 -4.31 2.48; C7 -1.08 -3.99 4.23; H8 -0.12 -3.51 4.47; H9 -1.86 -3.53 4.84; H10 -1.01 -5.05 4.52; N11 -1.20 -2.55 2.15; C12 -1.86 -1.53 2.76; C13 -3.09 -1.82 3.60; H14 -2.90 -1.74 4.68; H15 -3.89 -1.11 3.35; H16 -3.47 -2.83 3.38; N17 -1.47 -0.28 2.50; C18 -2.19 0.91 3.01; H19 -1.65 1.74 2.55; C20 -3.66 1.09 2.57; H21 -3.92 0.34 1.77; H22 -3.83 2.12 2.22; H23 -4.39 0.89 3.37; C24 -2.08 1.08 4.54; H25 -2.40 2.10 4.81; H26 -2.73 0.38 5.08; H27 -1.05 0.95 4.88; C28 1.66 -0.80 4.09; H29 1.59 -1.86 4.35; H30 0.66 -0.36 4.19; H31 2.33 -0.31 4.81; C32 2.12 -0.64 2.66; N33 2.91 -1.56 2.09; C34 3.74 -2.42 2.97; H35 3.70 -1.98 3.98; C36 3.28 -3.87 3.07; H37 3.25 -4.35 2.08; H38 2.27 -3.93 3.50; H39 3.96 -4.44 3.72; C40 5.20 -2.30 2.54; H41 5.50 -1.26 2.34; H42 5.86 -2.71 3.32; H43 5.43 -3.00 1.67; N44 1.77 0.50 1.95; C45 2.08 1.82 2.63; H46 1.99 2.54 1.80; C47 3.54 1.83 3.10; H48 4.20 1.44 2.32; H49 3.84 2.87 3.31; H50 3.68 1.25 4.03; C51 1.13 2.32 3.71; H52 1.39 3.37 3.93; H53 0.09 2.31 3.36; H54 1.19 1.77 4.66; Co(s) -1.67 0.08 -0.88; Si(s) 0.49 -0.95 -0.73; Si(s) -0.15 1.79 0.01; Co(s) 2.09 0.54 0.03; Si(s) -0.01 -4.58 0.17; Co(s) -1.06 -2.38 0.17; Co(s) -4.18 0.67 -0.03; Si(s) 3.12 -1.52 0.20; Co(s) 5.26 -2.52 -0.03"}, "notes_on_the_results": {"doubts": ["It has a moment, but r²SCAN+rVV10 would make the whole slab a magnet. So that method ran without spin, and its energy includes rev-vdW-DF2's change with spin, of -0.00 eV."]}, "run_times": ["a search for a fragment's poses with the learned potential PET-MAD (182 atoms): 2,409 s on 16 vCPUs (Intel Xeon).", "relaxations with a learned potential, and not DFT (182 atoms): 62 s on one shared H100.", "rev-vdW-DF2 relaxation of a slab, 5 runs (128 to 182 atoms): 64 to 1,927 s each on 16 vCPUs (AMD EPYC, Intel Xeon).", "rev-vdW-DF2 single point on a slab, with a search for lower electronic states, 4 runs (128 to 182 atoms): 55 to 2,123 s each on 16 vCPUs (AMD EPYC).", "r²SCAN+rVV10 single point on a slab, with a search for lower electronic states, 2 runs (128 to 182 atoms): 196 to 674 s each on 16 vCPUs (AMD EPYC, Intel Xeon).", "optB88-vdW single point on a slab, with a search for lower electronic states, 2 runs (128 to 182 atoms): 63 to 1,566 s each on 16 vCPUs (AMD EPYC, Intel Xeon).", "RPBE single point on a slab, with a search for lower electronic states, 2 runs (128 to 182 atoms): 44 to 825 s each on 16 vCPUs (AMD EPYC).", "rev-vdW-DF2 force constants of an adsorbate by finite differences in the DFT code, 9 runs (182 atoms): 1,928 to 7,145 s each on 16 vCPUs (AMD EPYC, Intel Xeon)."]}